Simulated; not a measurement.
{"property": "core-level binding energies and their shifts (XPS)", "surface": "bare Al(111)", "species": "Si(OEt)4 (tetraethoxysilane), adsorbed whole. 1 of its O is bonded to 1 Al of the surface.", "structure_from": "r²SCAN+rVV10 in our DFT code relaxed it, after a search with a learned potential. It's the lowest structure found in which the adsorbate stays whole, and its reactions, which may lead lower, weren't searched for. In that functional it lies at -0.90 eV from the clean slab and the free adsorbate.", "series": ["Core levels after adsorption of the compounds SiX4 on bare Al(111), changing the ligands", "Core levels after adsorption of Si(OEt)4 on the close-packed faces of bare metals, changing the metal"], "slab": "The slab was cut from the bulk crystal, with 4 atomic layers. The lowest 2 are held at the bulk's places. Here its cell has 64 Al, Si, 8 C, 4 O and 20 H in all, on 1.10 nm², which makes 0.91 of the added species per nm².", "definition": "A binding energy is the energy that takes one electron out of that atom's core shell, with the other electrons relaxed and the nuclei held, as in the main line of an X-ray photoelectron spectrum (XPS). It counts from the Fermi level. For a shift from a gas, the clean face's work function is added. A shift is this line less the other, so that a positive one is a higher binding energy. Its initial-state part is the change in the depth of the shell's Kohn–Sham level without a hole, and its final-state part is the rest, which is negative where the hole is better screened. Satellites, multiplets and vibrations are left out.", "method": "Plane-wave PAW DFT in VASP 6.6.1, in r²SCAN, RPBE and PBEsol, all on that one structure, with a cutoff of 450 eV, real-space projectors, Gaussian smearing of 0.15 eV, a Γ-centred 3×3 mesh, and the Coulomb kernel cut off across the vacuum. The PAW files are Al_GW, Si_GW, C, O and H. Each energy is the difference of two self-consistent total energies, with and without the hole (ΔSCF). The hole is spherical and has no spin, and the rest of the core is frozen. The runs have no spin. The electron goes to the Fermi level. Our own classical correction, for a charge and its mirror image with the calculated dipole, takes out the repulsion of the hole's periodic images. Charges are Bader's, from critic2, and count the hole's own. They're only a rough guide to a shift, since a hole makes its atom's basin swell, and the border between two atoms of one element moves easily. So a species' gain of Bader electrons overstates what the hole draws from the slab, most of all where its atom is bonded to the surface. A bond here is a distance within about 0.4 Å of the sum of two covalent radii.", "scale": "The calculation gives only differences, so each functional is made to match one measured line of each element, which no shift depends on: Si 2p3/2 at 107.1 eV in SiH4 gas (our estimate from the 107.3 eV that Ozaki et al., 2016 give for Si 2p, which we take for the doublet's centre); O 1s at 539.9 eV in H2O gas (as given by Ozaki et al., 2016); C 1s at 290.84 eV in CH4 gas (as given by Wang and Chong, 2025); Al 2p3/2 at 72.7 eV from the Fermi level in aluminium (as given by Preobrajenski et al., 2021).", "known_errors": "Our lab check was on faces of metals, clean and with atoms or small molecules. r²SCAN missed 19 measured shifts of the substrate's own top atoms by 0.07 eV on average, or 20% of their mean size (RPBE by 0.06 eV and PBEsol by 0.06 eV), and by 0.1 at most, and had the right sign in 15 of the 15 of 0.2 eV or more. It missed 34 binding energies by 0.20 eV on average, or 0.05% (RPBE by 0.26 eV and PBEsol by 0.27 eV), and by 0.7 at most. In a change of those from one species or surface to another it missed by 0.29 eV, or 23% of the changes' mean size. That met our own marks. It had no case like this one, with such a species on this sort of substrate, so these values' errors may be larger. On the molecules by which we chose the PAW files, r²SCAN's shifts differed on average from those of all-electron PySCF, whose whole core relaxes, by 0.18 eV for Si (7%; 6 molecules; 0.11 eV in the final-state part alone), 0.03 eV for O (2%; 8 molecules; 0.05 eV in the final-state part alone), 0.05 eV for C (1%; 10 molecules; 0.03 eV in the final-state part alone) and 0.15 eV for Al (6%; 6 molecules; 0.09 eV in the final-state part alone). In tests on Al, Cu or Ru, a line moved by 0.02 eV on average and 0.07 at most with the holes twice as far apart, at the same coverage (6 holes, in PBEsol); by 0.01 eV on average and 0.02 at most with a finer k-mesh (6 holes, in PBEsol); by 0.04 eV on average and 0.14 at most with a cutoff of 600 eV and exact projectors (6 holes, in r²SCAN). At the top of a tall species the holes' distance moved one by 0.11 eV. No thicker slab of a metal was tested. No shift of a surface species from a free molecule was checked against measurements, and such a one also has the error of the face's vacuum level. The lines are for this coverage, and include the field of the species in the other cells. In three PBEsol tests outside metals, a quarter of the coverage moved a line by 0.14 to 0.37 eV, or 14 to 27% of the species' change to the vacuum level. A line also depends on its structure: bonds 0.02 Å shorter moved one molecule's Hf 4f by 0.22 eV.", "substrate": {"about": "Its own lines are of a hole in a supercell of 64 atoms of the bulk crystal, at the slab's calculated lattice. The scales' crystals have lattices of their own, so even a pure metal's line can differ a little from the one that sets its scale.", "binding_energy_eV": {"Al 2p3/2": {"r²SCAN": 72.65, "RPBE": 72.64, "PBEsol": 72.64}}, "clean_face's_work_function_eV": {"r²SCAN": 4.07, "RPBE": 3.97, "PBEsol": 4.1}, "work_function_with_the_species_in_r²SCAN_eV": 3.02}, "lines": [{"line": "Si 2p3/2", "atom": "Si1", "which_is": "Si in Si(OEt)4, bonded to 4 O", "atoms_like_it_with_itself": 1, "bond_lengths_ang": {"O": [1.61, 1.62, 1.66, 1.66]}, "height_over_the_clean_face's_outermost_heavy_atom_ang": 3.5, "doubt": "With a hole in every cell the work function is under 2 eV, so the species probably draws too many electrons. In one such test, putting the holes twice as far apart cut those by 30%, and the line by 0.11 eV.", "binding_energy_eV": {"r²SCAN": 103.8, "RPBE": 103.59, "PBEsol": 103.5}, "shifts": [{"from": "free Si(OEt)4's Si bonded to 4 O", "eV": {"r²SCAN": 0.36, "RPBE": 0.25, "PBEsol": 0.25}, "initial-state_part_in_r²SCAN_eV": 2.03, "final-state_part_in_r²SCAN_eV": -1.67}], "in_r²SCAN": {"bader_charge_without_and_with_the_hole_e": [3.18, 3.34], "species'_gain_of_bader_electrons_with_the_hole": 0.41, "correction_for_the_hole's_images_already_included_eV": -0.08}}, {"line": "O 1s", "atom": "O2", "which_is": "O in Si(OEt)4, bonded to C and Si, and to Al of the surface", "atoms_like_it_with_itself": 1, "bond_lengths_ang": {"C": [1.48], "Si": [1.66], "surface Al": [2.27]}, "height_over_the_clean_face's_outermost_heavy_atom_ang": 2.5, "binding_energy_eV": {"r²SCAN": 533.6, "RPBE": 533.46, "PBEsol": 533.58}, "shifts": [{"from": "free Si(OEt)4's O bonded to C and Si", "eV": {"r²SCAN": 0.12, "RPBE": 0.0, "PBEsol": 0.02}, "initial-state_part_in_r²SCAN_eV": 2.43, "final-state_part_in_r²SCAN_eV": -2.31}], "in_r²SCAN": {"bader_charge_without_and_with_the_hole_e": [-1.44, -0.87], "species'_gain_of_bader_electrons_with_the_hole": 0.37, "correction_for_the_hole's_images_already_included_eV": -0.04}}, {"line": "C 1s", "atom": "C3", "which_is": "C in Si(OEt)4, bonded to 2 H, O and C", "atoms_like_it_with_itself": 4, "bond_lengths_ang": {"H": [1.1, 1.1], "O": [1.44], "C": [1.51]}, "height_over_the_clean_face's_outermost_heavy_atom_ang": 3.9, "doubt": "With a hole in every cell the work function is under 2 eV, so the species probably draws too many electrons. In one such test, putting the holes twice as far apart cut those by 30%, and the line by 0.11 eV.", "binding_energy_eV": {"r²SCAN": 287.6, "RPBE": 287.5, "PBEsol": 287.46}, "shifts": [{"from": "free Si(OEt)4's C bonded to 2 H, O and C", "eV": {"r²SCAN": -0.33, "RPBE": -0.41, "PBEsol": -0.43}, "initial-state_part_in_r²SCAN_eV": 1.38, "final-state_part_in_r²SCAN_eV": -1.71}], "in_r²SCAN": {"bader_charge_without_and_with_the_hole_e": [0.5, -0.61], "species'_gain_of_bader_electrons_with_the_hole": 0.43, "range_of_the_like_atoms'_initial-state_shifts_from_this_one_eV": [-0.06, 0.21], "correction_for_the_hole's_images_already_included_eV": -0.11}}, {"line": "O 1s", "atom": "O4", "which_is": "O in Si(OEt)4, bonded to C and Si", "atoms_like_it_with_itself": 2, "bond_lengths_ang": {"C": [1.44], "Si": [1.61]}, "height_over_the_clean_face's_outermost_heavy_atom_ang": 4.4, "doubt": "With a hole in every cell the work function is under 2 eV, so the species probably draws too many electrons. In one such test, putting the holes twice as far apart cut those by 30%, and the line by 0.11 eV.", "binding_energy_eV": {"r²SCAN": 533.62, "RPBE": 533.52, "PBEsol": 533.6}, "shifts": [{"from": "free Si(OEt)4's O bonded to C and Si", "eV": {"r²SCAN": 0.13, "RPBE": 0.05, "PBEsol": 0.03}, "initial-state_part_in_r²SCAN_eV": 1.61, "final-state_part_in_r²SCAN_eV": -1.48}], "in_r²SCAN": {"bader_charge_without_and_with_the_hole_e": [-1.39, -0.8], "species'_gain_of_bader_electrons_with_the_hole": 0.38, "correction_for_the_hole's_images_already_included_eV": -0.15}}, {"line": "O 1s", "atom": "O5", "which_is": "O in Si(OEt)4, bonded to C and Si", "atoms_like_it_with_itself": 1, "bond_lengths_ang": {"C": [1.47], "Si": [1.66]}, "height_over_the_clean_face's_outermost_heavy_atom_ang": 2.5, "doubt": "With a hole in every cell the work function is under 2 eV, so the species probably draws too many electrons. In one such test, putting the holes twice as far apart cut those by 30%, and the line by 0.11 eV.", "binding_energy_eV": {"r²SCAN": 533.59, "RPBE": 533.45, "PBEsol": 533.57}, "shifts": [{"from": "free Si(OEt)4's O bonded to C and Si", "eV": {"r²SCAN": 0.1, "RPBE": -0.01, "PBEsol": 0.01}, "initial-state_part_in_r²SCAN_eV": 2.41, "final-state_part_in_r²SCAN_eV": -2.31}], "in_r²SCAN": {"bader_charge_without_and_with_the_hole_e": [-1.44, -0.87], "species'_gain_of_bader_electrons_with_the_hole": 0.36, "correction_for_the_hole's_images_already_included_eV": -0.04}}, {"line": "C 1s", "atom": "C6", "which_is": "C in Si(OEt)4, bonded to 3 H and C", "atoms_like_it_with_itself": 4, "bond_lengths_ang": {"H": [1.09, 1.09, 1.09], "C": [1.51]}, "height_over_the_clean_face's_outermost_heavy_atom_ang": 5.0, "doubt": "With a hole in every cell the work function is under 2 eV, so the species probably draws too many electrons. In one such test, putting the holes twice as far apart cut those by 30%, and the line by 0.11 eV. The hole draws much of an electron from the slab, although it lies over 4 Å above the surface. That state may be weak in a spectrum, whose main line would then lie higher.", "binding_energy_eV": {"r²SCAN": 286.47, "RPBE": 286.31, "PBEsol": 286.33}, "shifts": [{"from": "free Si(OEt)4's C bonded to 3 H and C", "eV": {"r²SCAN": 0.11, "RPBE": -0.1, "PBEsol": -0.02}, "initial-state_part_in_r²SCAN_eV": 1.25, "final-state_part_in_r²SCAN_eV": -1.14}], "in_r²SCAN": {"bader_charge_without_and_with_the_hole_e": [0.0, -1.16], "species'_gain_of_bader_electrons_with_the_hole": 0.6, "range_of_the_like_atoms'_initial-state_shifts_from_this_one_eV": [-0.02, 0.08], "correction_for_the_hole's_images_already_included_eV": -0.06}}, {"line": "Al 2p3/2", "atom": "Al7", "which_is": "surface Al bonded to 9 Al, and to O of the species", "atoms_like_it_with_itself": 1, "bond_lengths_ang": {"Al": "2.82 to 3.01", "species O": [2.27]}, "height_over_the_clean_face's_outermost_heavy_atom_ang": 0.2, "binding_energy_eV": {"r²SCAN": 73.06, "RPBE": 73.08, "PBEsol": 73.07}, "shifts": [{"from": "the substrate's own line", "eV": {"r²SCAN": 0.41, "RPBE": 0.43, "PBEsol": 0.43}, "initial-state_part_in_r²SCAN_eV": 0.48, "final-state_part_in_r²SCAN_eV": -0.07}], "in_r²SCAN": {"bader_charge_without_and_with_the_hole_e": [0.37, -0.88], "correction_for_the_hole's_images_already_included_eV": 0.0}}], "agreement_of_the_functionals": {"shifts_whose_sign_they_agree_on": 3, "shifts_whose_sign_they_disagree_on": 0, "other_shifts_within_0.1_eV_of_zero_in_one_or_more": 4, "their_mean_span": "0.11 eV, or 50% of the shifts' mean size"}, "clean_face's_top_atoms'_binding_energies_in_r²SCAN_eV": ["Al bonded to 9 Al, 0.0 Å deep: 72.58", "Al bonded to 12 Al, 2.3 Å deep: 72.63"], "structure": {"about": "In Å, with z along the outward normal. The atoms with lines are numbered, and the rest of the species and the slab's nearest atoms follow.", "cell_ang": [[11.281, 0.0, 0.0], [-5.641, 9.77, 0.0], [0.0, 0.0, 23.0]], "atoms": ["Si1 0.00 0.00 0.00", "O2 1.34 -0.03 -0.98", "C3 -0.02 -2.62 0.43", "O4 0.01 1.30 0.95", "O5 -1.34 -0.03 -0.98", "C6 -0.20 -3.62 1.54", "Al7 1.41 0.02 -3.25", "C 0.06 3.63 1.54", "C 0.01 2.64 0.41", "H 0.96 3.49 2.13", "H -0.81 3.52 2.19", "H 0.06 4.64 1.13", "H 0.88 2.75 -0.26", "H -0.89 2.78 -0.21", "C 3.21 1.05 0.22", "C 2.60 -0.25 -0.26", "H 3.37 1.74 -0.61", "H 2.60 1.52 0.99", "H 4.19 0.83 0.66", "H 3.25 -0.75 -0.98", "H 2.41 -0.93 0.57", "O 0.00 -1.29 0.98", "H 0.61 -3.54 2.26", "H -1.15 -3.44 2.06", "H -0.21 -4.63 1.13", "H 0.92 -2.80 -0.11", "H -0.83 -2.70 -0.31", "C -3.20 1.04 0.25", "C -2.61 -0.25 -0.26", "H -3.35 1.75 -0.56", "H -4.18 0.82 0.69", "H -2.58 1.49 1.03", "H -2.42 -0.96 0.54", "H -3.26 -0.72 -0.99", "Al -1.41 0.02 -3.26", "Al 7.04 0.04 -3.51", "Al 4.24 0.04 -3.51", "Al 0.00 -2.42 -3.51", "Al 2.83 -2.43 -3.48", "Al 0.00 2.48 -3.49", "Al 2.82 2.48 -3.49", "Al 0.01 0.82 -5.75", "Al 1.42 -1.59 -5.77", "Al 2.81 0.83 -5.78", "Al -2.83 -2.42 -3.49", "Al -2.82 2.48 -3.48"]}, "run_times": ["the ground state of a slab in VASP, in PBEsol and then RPBE and then r²SCAN (97 atoms): 1,022 s on 16 vCPUs (Intel Xeon).", "a core hole of a slab in VASP, in PBEsol and then RPBE and then r²SCAN, 7 runs (97 atoms): 584 to 1,308 s each on 16 vCPUs (AMD EPYC, Intel Xeon)."]}